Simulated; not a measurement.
{"formula": "Sc3Ni2Ag", "space_group": "P4/mmm", "property": "optical response and colour of a metal", "method": {"name": "r²SCAN", "program": "dft", "known_error": "In our tests on 21 metals, its reflectance near 633 nm missed the measured one by 4 percentage points in the median, but by 19 to 28 in copper, TiN and AuAl₂, and in an earlier test by 38 in VN."}, "notes": ["The spectrum is that of independent particles, without local fields or spin–orbit coupling. The free electrons' damping isn't calculated, but taken as 0.1 eV. The transitions between bands are smeared by 0.1 eV, and their lifetimes, which would smooth peaks and dips, are left out.", "A reflectance is a flat surface's at normal incidence, and the colour is that of its mirror reflection in daylight. They and ε are means over polarisations. The film is free-standing and has that mean ε, and the sunlight is AM1.5G. The sphere is far smaller than the wavelength, and a value for a range is a mean over photon energy. The dip is the lowest clear local minimum from 390 to 750 nm, and its place is only rough.", "The lowest plasmon is taken as the first energy at which ε₁ rises through zero with an ε₂ under 2, or under 5 if that zero is sharp. The strongest peak of energy loss can lie far higher. Over 8 eV ε₁ often grazes zero, so the plasmon can be many eV wide, and another zero could have counted. Its energy hasn't been tested against measurement."], "values": {"unscreened_plasma_energy_of_free_electrons_eV": 5.4, "least_unscreened_plasma_energy_over_polarisations_eV": 4.52, "polarisation_of_plasmon_and_onset": "across c", "lowest_plasmon_eV": 12.17, "interband_onset_eV": null, "reflectance_percent": {"450 nm": 35, "550 nm": 34, "633 nm": 40, "650 nm": 43}, "permittivity_at_633_nm": {"ε1": -1.3, "ε2": 6.2}, "dip_in_reflectance": {"wavelength_nm": 570, "reflectance_percent": 33}, "interband_ε2": {"0.5 eV": 43, "0.75 eV": 23, "1 eV": 17, "1.25 eV": 11, "1.5 eV": 6.7, "2 eV": 5.9, "3 eV": 10, "5 eV": 8.0}, "plasmonic_quality_−ε1/ε2_at_633_nm": 0.21, "colour_CIELAB": {"L*": 65, "a*": 3, "b*": -1, "C*": 4}, "sunlight_absorbed_by_an_opaque_piece_percent": 40, "daylight_through_a_10_nm_film_percent": 49, "width_of_hyperbolic_range_eV": 0.0, "absorption_of_a_small_sphere_in_water_um2_per_um3": {"400 to 700 nm": 22, "700 to 1350 nm": 8.9}, "mean_interband_ε2_from_800_to_2500_nm": 18}, "structure": {"cell": {"a": 3.187, "c": 10.048}, "sites": [["Sc", "1a", 0, 0, 0], ["Sc", "2g", 0, 0, 0.3077], ["Ni", "2h", 0.5, 0.5, 0.1559], ["Ag", "1d", 0.5, 0.5, 0.5]], "relaxed_in": "r²SCAN", "starting_structure": "a guess, made by putting other elements into another crystal's structure, and relaxing or resizing it with learned potentials"}, "ground_state": {"method": "r²SCAN", "program": "dft", "energy_above_hull_meV_per_atom": 0, "magnetic_order": "none"}, "notes_on_the_results": {"notes": ["The free electrons' plasma energy is 5.40 eV (5.8 across c and 4.5 along c). The plasmon is given for light polarised across c, where the crystal conducts best. That polarisation's ε₁ first rises through zero at 1.98 eV, but with an ε₂ of 6.1 that is too damped to count as a plasmon. The lowest zero that is sharp, or has little loss, is the plasmon at 12.17 eV.", "Up to 8 eV, the mean ε₂ of the transitions between bands has local peaks of 12 at 3.7 eV and 6.2 at 6.8 eV. For light polarised across c, the ε₂ of the transitions between bands is already over 1 at 0.3 eV, the lowest energy that is looked at, so no onset is given. A clear window, in which it stays under 1 just above the plasmon, is looked for only where the plasmon lies under 5 eV.", "At 633 nm, by axis, ε is −0.43 + 6.0i across c and −3.1 + 6.7i along c. Depending on the polarisation, it reflects 35% across c and 48% along c, a contrast of 13 points.", "Between 0.5 and 5 eV, a small sphere of it in water absorbs with its most prominent peak at 1.85 eV, where its cross-section for each volume is 31 μm² per μm³ and ε is −2.5 + 5.9i for the polarisation that absorbs most. By 5 eV that cross-section has risen further, to 61. The sphere's plasmon needs ε₁ near −3.5 and a small ε₂.", "From 3.99 eV to 4.20 eV, ε₁ is negative for one polarisation and positive for another, and that is the widest of several such stretches. But to count as hyperbolic it has to be larger in size than ε₂ in both, and no such range is 0.05 eV wide. Within that stretch it comes nearest at 4.12 eV, where ε is 0.30 + 10i across c and −0.72 + 10i along c."]}, "run_times": {"this_property": ["r²SCAN single point with independent-particle optics (6 atoms, 588 k-points, 147-point k-mesh for the optics, 103 bands, k·p interpolation between the k-points): 38 s on 4 vCPUs (AMD EPYC)."]}}